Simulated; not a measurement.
{"formula": "Cs3Ti2Br9", "space_group": "Cmc2_1", "property": "refractive index and optical absorption", "method": {"name": "r²SCAN+U+rVV10 by independent particles, moved to HSE06's gap, without excitons, local fields, phonons or spin–orbit coupling", "program": "dft", "known_error": "We have no test on magnets, and in our tests on 54 other crystals with direct gaps over 1.2 eV, it missed the refractive index measured below the gap by 3% on average."}, "notes": ["In a magnet one shift for all transitions is crude, and those within an ion's own shell, which colour many such crystals, are missing.", "HSE06 can hold up moments and open a false gap in a compound that is really a metal, as many with one d electron or a mixed valence are.", "The onsets share the error of HSE06's gap. In our tests on 44 magnetic insulators of 3d metals, HSE06 missed the measured gap, mostly an edge of absorption, by 0.7 eV on average, and was usually too wide.", "Coordinates of k are in the reciprocal axes of the conventional cell.", "The remaining notes are on the crystal's structure and ground state.", "In our tests on five chlorides and bromides, the gap in r²SCAN with a U was up to 1.5 eV too narrow.", "r²SCAN+U+rVV10 can choose the wrong magnetic order, or give one to a crystal that really has none.", "A U can give moments to a compound with one d electron that really has none, as it does the metal SrVO₃, and VO₂, whose ions really pair.", "With a U, an order of the d orbitals can distort a crystal far more than it really does."], "caution": "The crystal's structure or ground state is in some doubt; see the notes after the results.", "structure": {"cell": {"a": 7.521, "b": 13.164, "c": 18.818}, "sites": [["Cs", "4a", 0, 0.0057, 0], ["Cs", "4a", 0, 0.3275, 0.3277], ["Cs", "4a", 0, 0.3349, 0.6737], ["Ti", "4a", 0, 0.3378, 0.0942], ["Ti", "4a", 0, 0.3404, 0.9084], ["Br", "4a", 0, 0.1726, 0.1634], ["Br", "4a", 0, 0.1762, 0.8384], ["Br", "4a", 0, 0.4966, 0.0029], ["Br", "8b", 0.2359, 0.2592, 0.0003], ["Br", "8b", 0.2435, 0.4216, 0.8378], ["Br", "8b", 0.2497, 0.4141, 0.1628]], "relaxed_in": "r²SCAN+U+rVV10 (U = 1.4 eV on Ti)", "starting_structure": "a calculated one from the Materials Cloud three-dimensional crystals database, as copied in the data set Massive Atomic Diversity"}, "values": {"refractive_index_at_long_wavelengths": 1.89, "electronic_permittivity": 3.58, "refractive_index_at_589_nm": 1.96, "refractive_index_at_589_nm_by_polarisation": {"along a": 1.97, "along b": 1.94, "along c": 1.98}, "birefringence_at_long_wavelengths": 0.022, "birefringence_at_589_nm": 0.036, "abbe_number": null, "onset_of_direct_absorption_at_1_per_μm_eV": 2.48, "onset_above_band_gap_eV": 0.17, "onset_of_direct_absorption_at_10_per_μm_eV": 3.84, "direct_absorption_at_589_nm_per_μm": 0, "efficiency_of_an_ideal_solar_cell_0.5_μm_thick_by_direct_absorption_percent": 7.7}, "ground_state": {"method": "r²SCAN+U+rVV10", "program": "dft", "energy_above_hull_meV_per_atom": 0, "magnetic_order": "ferromagnetic", "kind_of_order_is_decided_in_this_method": false}, "notes_on_the_results": {"notes": ["Every transition is moved up by 0.80 eV, which makes the least direct gap 2.31 eV, as in HSE06. That is also its band gap.", "The transition across r²SCAN+U+rVV10's least direct gap, at the zone-boundary point k = (0, 1, 0), is forbidden or nearly so: its Kane energy 2|p|²/m is under 0.01 eV. The first transition at that point whose mean Kane energy is 1 eV or more lies 2.19 eV higher.", "Some polarisation reaches 1 per μm at 2.45 eV, and at 2.58 eV all of them do, a spread of 0.13 eV. By axis, it is first reached at 2.48 eV along a, 2.58 eV along b and 2.45 eV along c.", "Up to 9 eV, the mean ε₂, smoothed, has peaks of 0.31 at 2.7 eV, 2.9 at 5.8 eV and 2.3 at 6.8 eV.", "The mean index rises by 0.0951 from 656 to 486 nm, for an Abbe number of 10.1, which doesn't count, since the crystal absorbs at or near those wavelengths.", "Sunlight (AM1.5G) offers 8.7 mA/cm² above the band gap of 2.31 eV, of which a film 500 nm thick on a mirror, with no reflection at its front, absorbs 4.2. With only the radiative loss of a perfect absorber with that gap, a film's efficiency would be 7.7%.", "The remaining notes are on the crystal's structure and ground state.", "The crystal's relaxation began in space group P6_3/mmc with 28 atoms in the primitive cell, and didn't keep that symmetry.", "The magnetic order is undecided, since the lowest states are too close to rank with confidence.", "The gap depends on the order: in r²SCAN+U+rVV10 and on the same k-points, another state, with opposed spins and no net moment, has a gap that is 0.06 eV wider."]}, "run_times": {"this_property": ["HSE06 single point with band energies (28 atoms, 9 k-points, bands at 5 k-points, spin-polarised): 2.5 min on 32 vCPUs (AMD EPYC).", "r²SCAN+U+rVV10 single point with independent-particle optics, 2 runs (28 atoms, 50 k-points, spin-polarised): 3.4 min (1 k-point for the optics, 75 empty bands) and 44 min (180 empty bands) on 16 vCPUs (AMD EPYC).", "Together these used 14 vCPU-hours."]}}